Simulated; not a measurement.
{"formula": "Zr5AgSn3", "space_group": "P6_3/mcm", "property": "surface energy and work function", "of": {"face": "(1 0 -1 0)", "termination": "Sn, with Zr at 0.33 Å beneath it as cut"}, "method": {"name": "r²SCAN on a slab", "program": "dft", "known_error": "In our r²SCAN tests, work functions were 0.2 eV too low on average and up to 0.7 (37 faces of 16 crystals), and five elements' mean surface energies within 21% of measurement; compounds' are untested."}, "notes": ["The surface stress is rough: in our test on one face of a metal, it went from 0.8 to 1.9 N/m with the mesh and the thickness.", "The cut breaks 23.2 Zr–Sn (2.96 to 3.12 Å) and 15.5 Zr–Zr (3.48 Å) bonds per nm², for the two new faces together.", "The slab is bare and stoichiometric. A learned potential (PET-OMat) chose its cut and starting positions, from which r²SCAN relaxed it. A reconstruction may have been missed, and no other thickness was tried.", "The values leave out spin–orbit coupling."], "structure": {"cell": {"a": 8.735, "c": 5.925}, "sites": [["Zr", "4d", "1/3", "2/3", 0], ["Zr", "6g", 0.2843, 0, 0.25], ["Ag", "2b", 0, 0, 0], ["Sn", "6g", 0.6235, 0, 0.25]], "relaxed_in": "r²SCAN", "starting_structure": "a calculated one from the Materials Cloud three-dimensional crystals database, as copied in the data set Massive Atomic Diversity", "slab": {"atoms": 36, "thickness_A": 15.1, "surface_cell": {"a": 5.92, "b": 8.73, "gamma": 90.0}}}, "values": {"surface_energy_J_per_m2": 1.37, "work_function_eV": 4.19, "tensile_surface_stress_averaged_over_directions_N_per_m": 2.8, "outer_atoms_move_out_from_slab_middle_A": {"Sn": 0.04}}, "ground_state": {"method": "r²SCAN", "program": "dft", "energy_above_hull_meV_per_atom": 13, "magnetic_order": "none"}, "run_times": {"this_property": ["The learned potential PET-OMat, first guess at the structure, which DFT may not use (18 atoms): 8 s on 4 vCPUs (AMD EPYC).", "The learned potential PET-OMat, screening and relaxations of candidate slabs, 4 runs: from 53 s (at most 112 atoms, 1 face) to 3.5 min (at most 112 atoms, 12 faces) on 16 vCPUs, summing to 6.5 min.", "r²SCAN relaxation in a fixed cell, 6 runs (cell with vacuum): from 22 s (36 atoms, 25 k-points, 5 steps) to 4.0 min (108 atoms, 12 k-points, 7 steps) on 16 vCPUs, summing to 11 min.", "r²SCAN single point, 11 runs: from 9 s (18 atoms, 539 k-points) to 4.3 min (108 atoms, 24 k-points, cell with vacuum) on 16 vCPUs, summing to 16 min.", "Together these used 8.9 vCPU-hours.", "These runs were for 6 cuts of its faces together."]}}